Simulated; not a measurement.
{"formula": "In4(P2S6)3", "space_group": "P2_1/c", "property": "the gap and the moments in HISS, a hybrid with two range separations", "method": {"name": "a middle-range hybrid, starting from the crystal as relaxed in r²SCAN+rVV10", "program": "dft", "run_in": "HISS", "in_general": "HISS has exact exchange only at middle range (Lucero et al., 2012). Spin–orbit coupling and zero-point motion are left out. Allowing for those, in our tests it usually beat HSE06 in main-group semiconductors above 1.5 eV (tetrahedral ones mostly within 0.3), copper and silver halides, and wide-gap ionic crystals, though there it stays too narrow. Narrower gaps were too wide, and transition-metal oxides' by up to 3 eV. The DFT code gives the levels and the moments, and our own scripts find the band edges among them.", "caveats": ["The authors of HISS fitted its three parameters partly to the band gaps of a small set of solids, and this crystal may have been among them."]}, "notes": ["The DFT code calculated the crystal as relaxed in r²SCAN+rVV10, with no atom moved, in HISS, which has exact exchange only at middle range, on PBE: at most 36%, where two electrons are 0.8 Å apart, and none where they meet or are far apart."], "values": {"band_gap_by_HISS_in_eV": 3.04, "excess_of_the_least_direct_gap_over_the_band_gap_by_HISS_in_eV": 0.08}, "structure": {"cell": {"a": 6.854, "b": 10.537, "c": 18.248, "beta": 107.34}, "sites": [["In", "4e", 0.0004, 0.1497, 0.3242], ["In", "4e", 0.002, 0.179, 0.0107], ["P", "4e", 0.1691, 0.0085, 0.8533], ["P", "4e", 0.1711, 0.5129, 0.6861], ["P", "4e", 0.1704, 0.0035, 0.516], ["S", "4e", 0.2463, 0.5057, 0.584], ["S", "4e", 0.2469, 0.5107, 0.9184], ["S", "4e", 0.2465, 0.1739, 0.9158], ["S", "4e", 0.2538, 0.0183, 0.7571], ["S", "4e", 0.2517, 0.6579, 0.0818], ["S", "4e", 0.2587, 0.6523, 0.4136], ["S", "4e", 0.2581, 0.6734, 0.7459], ["S", "4e", 0.2601, 0.1487, 0.2448], ["S", "4e", 0.2606, 0.1554, 0.5851]], "relaxed_in": "r²SCAN+rVV10", "starting_structure": "a measured one from the Crystallography Open Database"}, "notes_on_the_results": {"notes": ["Band gap (HISS): 3.04 eV, indirect, from the zone-boundary point k = (0.5, 0, 0) to Γ. The least direct gap is 3.13 eV, at Γ. r²SCAN+rVV10's own gap is 1.93 eV, and its least direct gap is 2.00 eV. Here k is in the reciprocal axes of the conventional cell."]}, "run_times": {"this_calculation": ["HISS single point with band energies (56 atoms, 4 k-points, bands at 7 k-points): 27 min on 32 vCPUs (Intel Xeon)."]}}